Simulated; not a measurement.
{"formula": "PdAu2F8", "space_group": "P2_1/c", "property": "electronic permittivity and Born charges", "method": {"name": "HSE06 perturbation theory, with the ions held, on the structure from r²SCAN, in its magnetic order", "program": "dft", "known_error": "In our tests of HSE06 on 15 magnetic insulators, beside four in which it gave no value or didn't finish, the electronic permittivity was typically 6% from the measured one, and no crystal's mean error was much over 10%, except in two compounds of Eu, whose values were 20 and 51% too high, but no tested crystal had a moment on a 4d or 5d metal."}, "notes": ["The indices and the reflectance, at normal incidence, hold well below the gap and above the vibrations, and the polarisability is by Clausius and Mossotti's relation. A single permittivity is a mean over directions, and the single index and the reflectance follow from the mean electronic permittivity. The principal indices are listed lowest first, and the birefringence is their spread.", "Tensors have x along a and y in the plane of a and b, and a Born tensor is that of the atom at its site's listed position, with a row for each direction of the field. An element's sites are numbered in the structure's order.", "The structure's stability wasn't tested in HSE06.", "The values leave out spin–orbit coupling.", "The remaining notes are on the crystal's structure and ground state.", "r²SCAN can choose the wrong magnetic order, or give one to a crystal that really has none."], "caution": "The crystal's structure or ground state is in some doubt; see the notes after the results.", "structure": {"cell": {"a": 5.193, "b": 10.935, "c": 7.656, "beta": 133.37}, "sites": [["Pd", "2a", 0, 0, 0], ["Au", "4e", 0.2522, 0.186, 0.5172], ["F", "4e", 0.0662, 0.6027, 0.2943], ["F", "4e", 0.0681, 0.1553, 0.857], ["F", "4e", 0.4424, 0.0284, 0.6785], ["F", "4e", 0.455, 0.7293, 0.182]], "relaxed_in": "r²SCAN", "starting_structure": "a measured one from the Crystallography Open Database"}, "values": {"electronic_permittivity": 3.01, "refractive_index": 1.73, "principal_refractive_indices": [1.534, 1.822, 1.831], "birefringence": 0.298, "reflectance_below_the_gap": 0.072, "electronic_polarisability_Å3_per_formula_unit": 15.1, "electronic_permittivity_tensor": [[2.35, 0, -0.03], [0, 3.35, 0], [-0.03, 0, 3.32]], "born_charges_e": [{"site": "Pd", "mean": 2.58, "tensor": [[2.14, 0.12, -0.08], [-0.25, 2.89, -0.56], [-0.14, 0.05, 2.7]]}, {"site": "Au", "mean": 2.53, "tensor": [[1.25, -0.39, 0.01], [-0.01, 3.13, 0.05], [0.11, -0.15, 3.21]]}, {"site": "F1", "mean": -1.01, "tensor": [[-0.55, -0.21, 0.31], [-0.24, -0.89, 0.8], [0.32, 0.73, -1.6]]}, {"site": "F2", "mean": -0.99, "tensor": [[-0.61, -0.5, -0.03], [-0.39, -1.76, -0.26], [-0.02, -0.35, -0.61]]}, {"site": "F3", "mean": -0.94, "tensor": [[-0.51, 0.2, -0.34], [0.25, -1.26, 0.73], [-0.35, 0.7, -1.06]]}, {"site": "F4", "mean": -0.87, "tensor": [[-0.65, 0.09, 0.1], [0.03, -0.66, -0.49], [0.01, -0.49, -1.3]]}]}, "ground_state": {"method": "r²SCAN", "program": "dft", "energy_above_hull_meV_per_atom": 0, "magnetic_order": "antiferromagnetic"}, "notes_on_the_results": {"notes": ["The remaining notes are on the crystal's structure and ground state.", "Without a U, the gap in r²SCAN of a compound with moments on an open d shell can be several times too narrow."]}, "run_times": {"this_property": ["HSE06 single point (22 atoms, 16 k-points, spin-polarised): 55 s on 16 vCPUs (AMD EPYC).", "HSE06 DFPT permittivity and Born charges with their ground state (22 atoms, 16 k-points, spin-polarised): 16 min on 32 vCPUs (AMD EPYC).", "Together these used 8.7 vCPU-hours."]}}